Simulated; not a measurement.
{"formula": "Mn9Fe4Ga11", "space_group": "Cmmm", "property": "plasma frequency and Fermi velocity", "method": {"name": "r²SCAN", "program": "The DFT code and BoltzTraP2 26.3.1", "known_error": "In our tests on 28 metals, its plasma frequencies missed the measured ones by 13% in the median and were mostly too high, most of all in the magnets Fe and FeSn, at 1.7 and 2.6 times the measured."}, "notes": ["BoltzTraP2 interpolated the bands from 767 irreducible k-points. The sums over the Fermi surface are at 300 K, without spin–orbit coupling. The plasma frequency is Drude's, unscreened. All electrons are taken to have one mean free path λ, which isn't calculated. Correlations that make electrons heavier are left out.", "These are the figures of the magnetic order that is given, and can change much with that order.", "The remaining notes are on the crystal's structure and ground state.", "r²SCAN puts the magnetic metals Cr, Fe and Co too low in energy beside many of their compounds, so one that has been made can seem unstable, most of all where that element is among its competing phases.", "r²SCAN can give a metal moments that are too large, or that the real one lacks, and can choose the wrong order.", "r²SCAN's large moments on Mn made several metals' volumes over 5% too large in our tests."], "caution": "The crystal's structure or ground state is in some doubt; see the notes after the results.", "structure": {"cell": {"a": 12.468, "b": 19.78, "c": 2.719}, "sites": [["Mn", "2a", 0, 0, 0], ["Mn", "8p", 0.109, 0.2215, 0], ["Mn", "8p", 0.1139, 0.4113, 0], ["Fe", "8p", 0.1743, 0.0962, 0], ["Ga", "2c", 0.5, 0, 0.5], ["Ga", "4h", 0.2561, 0, 0.5], ["Ga", "4j", 0, 0.1213, 0.5], ["Ga", "4j", 0, 0.3181, 0.5], ["Ga", "8q", 0.2184, 0.316, 0.5]], "relaxed_in": "r²SCAN", "starting_structure": "a calculated one from the Alexandria database"}, "values": {"plasma_frequency_eV": 1.81, "rms_fermi_velocity_1e5_m_per_s": 1.8, "resistivity_times_mean_free_path_1e-16_ohm_m2": 30.2, "lowest_plasma_frequency_eV": 1.55, "highest_plasma_frequency_eV": 1.98, "resistivity_times_mean_free_path_along_best_axis_1e-16_ohm_m2": 24.2, "resistivity_times_mean_free_path_along_worst_axis_1e-16_ohm_m2": 39.1, "spin_polarisation_of_current_percent": -1}, "ground_state": {"method": "r²SCAN", "program": "dft", "energy_above_hull_meV_per_atom": 91, "magnetic_order": "ferrimagnetic", "kind_of_order_is_decided_in_this_method": false}, "notes_on_the_results": {"notes": ["The plasma frequency is 1.98 eV along c, 1.86 along b and 1.55 along a, with a root mean square of 1.81.", "The resistivity times λ is 24.2 × 10⁻¹⁶ Ω m² along c, 30.7 along b and 39.1 along a, with a harmonic mean of 30.2.", "The mean plasma frequency is 1.27 eV for the majority spin and 1.28 eV for the minority spin, which add in squares. In these sums the two spins have 0.26 and 0.28 states per eV and atom, with root-mean-square velocities of 1.82 and 1.78 × 10⁵ m/s. With one relaxation time, the current's spin polarisation is 1%, in favour of the minority spin.", "The remaining notes are on the crystal's structure and ground state.", "The magnetic order is undecided, since the lowest states are too close to rank with confidence.", "In its magnetic order, a distortion shifts atoms by up to 0.03 Å, which is averaged out in the structure that is given."]}, "run_times": {"this_property": ["r²SCAN single point with band energies, 9 runs (24 atoms, 288 k-points, spin-polarised): from 65 s (bands at 51 k-points) to 6.2 min (bands at 320 k-points) on 16 vCPUs, summing to 29 min.", "BoltzTraP2, band interpolation and Boltzmann transport, 4 runs (24 atoms): from 4 s (18 bands, 51 irreducible k-points) to 7 s (19 bands, 767 irreducible k-points) on 4 vCPUs (Intel Xeon), summing to 21 s.", "Together these used 7.8 vCPU-hours."]}}